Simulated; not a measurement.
{"formula": "CaZnSiO4·H2O", "space_group": "Cc", "property": "lattice thermal conductivity", "of": {"temperature_K": 600}, "method": {"name": "the phonons' Boltzmann equation with three-phonon, four-phonon and isotope scattering, and wave-like tunnelling between branches, on forces from r²SCAN", "program": "The DFT code, and phono3py 4.13, with our own scripts for the force constants, the four-phonon rates and the isotopes' scattering", "known_error": "In our test of r²SCAN near 300 K on 7 crystals with such strongly damped phonons, it was typically a factor of 1.4 from the measured value, and mostly too low. None of those was a metal or a magnet, or held hydrogen. Our first tests had four-phonon rates from the quartic constants alone. With this record's method, on r²SCAN's or r²SCAN+rVV10's forces from the DFT code, 68 crystals' conductivities near 300 K lay a median of 12% above their measured values, and missed them by a factor of 1.3 on average. Most of those have no molecular ion."}, "notes": ["The conductivity is a mean over directions, for the perfect lattice as it is at 0 K, whether or not that survives to this temperature.", "The force constants were fitted to the forces in 142 randomly displaced supercells, with Born charges found by perturbation theory with r²SCAN.", "The strongest bonds set the cubic forces' share, which says little of a loosely held atom.", "The carriers' medians are weighted by the heat that each mode carries, and that of the free path needn't be the product of the other two. These medians follow whichever modes still carry the heat, so more scattering can raise them.", "Branches are counted from the lowest at each wavevector.", "The phonons' mesh has 378 wavevectors, and a listed mode's share of the heat is that of all its equivalent wavevectors together. The modes nearest Γ also stand for the longer waves that the mesh misses, so their shares, and those of the lowest frequencies, depend on the mesh.", "Tunnelling between branches is in the conductivity, and is left out of the shares of the heat and of the medians.", "Hydrogen's zero-point motion is large, and its effect on the force constants is left out. In our test, r²SCAN gave LiH 1.5 times its measured conductivity, and NaH 3 times a pressed pellet's.", "An element's sites are numbered in the order in which the structure lists them.", "Wavevectors q are in the reciprocal axes of the conventional cell. After ≡ comes the shortest equivalent one.", "The remaining notes are on the crystal's structure and ground state.", "The gap in r²SCAN is typically 20 to 30% too narrow, by our tests."], "caution": "Some of these results are doubtful; see the notes after them.", "values": {"conductivity_W_per_m_K": 2.6, "conductivity_by_axis_W_per_m_K": {"a": 2.7, "b": 2.2, "c": 2.9}, "isotopically_pure_conductivity_W_per_m_K": 2.6, "conductivity_in_100_nm_grains_W_per_m_K": 2.2, "conductivity_by_axis_within_one_100_nm_grain_W_per_m_K": {"a": 2.3, "b": 1.8, "c": 2.5}, "frequency_below_which_heat_is_carried_in_100_nm_grains_cm-1": {"50%": 70, "90%": 175}, "percent_of_heat_by_the_lowest_three_branches_in_100_nm_grains": 77, "lattice_thermal_diffusivity_mm2_per_s": 0.82, "isochoric_heat_capacity_MJ_per_m3_K": 3.13, "heat_carriers": {"median_free_path_nm": null, "median_speed_km_per_s": 3.3, "median_lifetime_ps": null, "percent_of_heat_capacity_that_carries_half_the_heat": null}, "frequency_below_which_heat_is_carried_cm-1": {"50%": 68, "90%": 153}, "percent_of_heat_by_frequency_cm-1": {"0 to 50": 31, "50 to 75": 31, "75 to 100": 18, "100 to 125": 6, "125 to 150": 4, "150 to 175": 2, "175 to 200": 2, "200 to 225": 1, "225 to 250": 1, "over 250": 4}, "percent_of_heat_by_branch": {"1": 29, "2": 30, "3": 22, "4": 3, "5": 2, "6": 1, "7 to 60": 12}, "modes_that_carry_the_most_heat": [{"branch": 3, "at": "q = (0, 1/3, 0)", "equivalent_wavevectors": 2, "frequency_cm-1": 43, "speed_km_per_s": 6.0, "lifetime_ps": null, "percent_of_heat": null}, {"branch": 3, "at": "q = (1/9, 0, 0)", "equivalent_wavevectors": 2, "frequency_cm-1": 51, "speed_km_per_s": 6.5, "lifetime_ps": null, "percent_of_heat": null}, {"branch": 3, "at": "q = (0, 0, 1/7)", "equivalent_wavevectors": 2, "frequency_cm-1": 68, "speed_km_per_s": 7.0, "lifetime_ps": null, "percent_of_heat": null}, {"branch": 1, "at": "q = (0, 1/3, 0)", "equivalent_wavevectors": 2, "frequency_cm-1": 27, "speed_km_per_s": 3.7, "lifetime_ps": null, "percent_of_heat": null}, {"branch": 3, "at": "q = (0, 1/3, 1/7)", "equivalent_wavevectors": 4, "frequency_cm-1": 81, "speed_km_per_s": 6.4, "lifetime_ps": null, "percent_of_heat": null}, {"branch": 1, "at": "q = (1/9, 1/3, 0)", "equivalent_wavevectors": 4, "frequency_cm-1": 34, "speed_km_per_s": 3.2, "lifetime_ps": null, "percent_of_heat": null}, {"branch": 2, "at": "q = (1/9, 1/3, 0)", "equivalent_wavevectors": 4, "frequency_cm-1": 36, "speed_km_per_s": 3.5, "lifetime_ps": null, "percent_of_heat": null}, {"branch": 2, "at": "q = (0, 1/3, 0)", "equivalent_wavevectors": 2, "frequency_cm-1": 28, "speed_km_per_s": 3.9, "lifetime_ps": null, "percent_of_heat": null}], "heat_capacity_weighted_anharmonic_linewidth_percent_of_frequency": 6.1, "that_linewidth_without_four_phonon_scattering_percent": 3.3, "cubic_forces_at_classical_thermal_displacements_percent_of_harmonic": 23, "four_phonon_percent_of_heat_carrying_phonons_scattering": 8, "tunnelling_percent_of_conductivity": 26}, "structure": {"cell": {"a": 5.111, "b": 15.859, "c": 5.413, "beta": 103.27}, "sites": [["Ca", "4a", 0, 0.0726, 0], ["Zn", "4a", 0.1545, 0.2495, 0.3603], ["H", "4a", 0.2994, 0.0826, 0.5793], ["H", "4a", 0.4717, 0.0125, 0.7533], ["Si", "4a", 0.1647, 0.3619, 0.8788], ["O", "4a", 0.2563, 0.4547, 0.8063], ["O", "4a", 0.2809, 0.3405, 0.1774], ["O", "4a", 0.293, 0.0418, 0.7153], ["O", "4a", 0.2911, 0.2927, 0.7068], ["O", "4a", 0.3365, 0.1438, 0.3112]], "relaxed_in": "r²SCAN", "starting_structure": "a measured one from the Crystallography Open Database"}, "ground_state": {"method": "r²SCAN", "program": "dft", "energy_above_hull_meV_per_atom": 0, "magnetic_order": "none"}, "notes_on_the_results": {"notes": ["The isotopes' scattering is by Tamura's formula, with each atom's density of modes from our own sum over 16,666 wavevectors, in place of phono3py's widths.", "The four-phonon rates are our own sum of the golden rule. Beside the quartic constants, their amplitude has the cubic ones in second order, which cancel much of the quartic term where stiff bonds swing. Here four-phonon scattering still gives much of the mean linewidth. Small errors in the fitted constants can spoil that cancellation, so the linewidth may be too high, and the conductivity too low.", "Resonances, which the three-phonon rates already count, are subtracted from the four-phonon ones, and a rate that then falls below zero is set to zero.", "The conductivity along b may not be converged, since the mesh of phonons has no more wavevectors along b than the coarser one that checks it.", "In a piezoelectric crystal single modes' lifetimes are sensitive to the dynamical quadrupoles, which are left out. So the listed modes have no lifetimes or shares of the heat, and only the speed is given for the carriers.", "The conductivity would be 8% higher without four-phonon scattering, and unchanged in the relaxation-time approximation.", "Our own correction for the longest sound waves, which phono3py's mesh samples poorly, gives 13% of the conductivity.", "The grains' walls are taken to scatter every phonon. The conductivity in grains includes 0.66 W/(m K) of tunnelling, which was calculated again with the walls' scattering added to the modes' widths. The values by axis within one grain include tunnelling.", "Tunnelling isn't calculated again for the mean values without four-phonon scattering and with one isotope of each element, but is held at 0.66 W/(m K).", "By the fitted force constants, the lowest optical mode at Γ is 96 cm⁻¹, with 68% of its kinetic energy on Zn and 26% on O (13% on O2); and the lowest mode of the waves that double the cell, at the zone-boundary point q = (1, 0, 0) ≡ (0, 1, 0), is 68 cm⁻¹, with 51% of its kinetic energy on Zn, 34% on O (15% on O4 and 10% on O2) and 12% on Si. A mode can be low because its atoms are heavy, so these shares needn't show which atom is held most loosely.", "At 600 K its phonons are strongly damped. Heat then also shifts their frequencies, which is left out, and can change the value by a third or more.", "A separate calculation of its harmonic spectrum, by frozen waves, found no imaginary mode at its own wavevectors."]}, "run_times": {"this_property": ["Drawing of randomly displaced supercells: 5 s on 4 vCPUs (AMD EPYC).", "r²SCAN single point, 125 runs: from 8 s (60 atoms, 4 k-points) to 77 s (100 atoms, 2×2×2 k-mesh) on 4 vCPUs, summing to 57 min.", "r²SCAN single point, 21 runs: from 5 s (60 atoms, 9 k-points) to 33 s (100 atoms, 6 k-points) on 16 vCPUs, summing to 3.7 min.", "r²SCAN DFPT permittivity and Born charges with their ground state (20 atoms, 48 k-points, further k-points of its own for the field's response): 83 s on 4 vCPUs (Intel Xeon Platinum 8488C).", "phono3py and our own script, phonon Boltzmann transport with three-phonon scattering and randomly sampled four-phonon processes, after a fit of force constants to given forces (20 atoms, 378 three-phonon q-points): 36 min on 16 vCPUs (AMD EPYC).", "Together these used 14 vCPU-hours."]}}